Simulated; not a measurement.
{"formula": "Ca3AgP", "space_group": "Pnma", "property": "orbital make-up of the electronic states", "method": {"name": "r²SCAN+rVV10, with Löwdin's projections of the states", "program": "our DFT code", "known_error": "In our tests on 61 crystals, our DFT code and VASP agreed within 0.05 eV on a centre and 1 point on a share nine times in ten, but another choice of orbitals often changes a share by 10 to 60% of itself, and typically moves a centre by 0.1 eV, or by 0.3 for an early metal's d and 0.7 for a metal's p."}, "notes": ["Our DFT code projects the states on free atoms' orbitals, made orthogonal by Löwdin's method, and our own script averages over energy, so counts and shares are approximate.", "A shell's centre is the mean energy of the middle 80% of its filled states, over all its element's atoms, and its marks are the means around their 10% and 90% points. Its count includes its share of the bonds, so a formally empty shell has one too.", "Energies are from the Fermi level, and states are counted down to −12 eV, or −17 for P 3p. A shell may have gaps between its marks, so its centre is a mean and needn't be a level. Weight in a distant band can pull a mark far out, and the centre too.", "Densities of states are of both spins, and are converged to about 5%, except beside narrow peaks and in dips. Those at the Fermi level are averaged over about 0.1 eV, so beside a steep edge they take in its tail.", "The empty d shell of Ca is projected on for the shares, and not for the counts.", "The d shell of Ca is wide enough to take in part of the neighbours' states, so its weight at the Fermi level can be too high."], "caution": "Some of these results are doubtful; see the notes after them.", "values": {"filled_shells": {"Ag 4d": {"electrons_per_atom": 9.9, "centre_eV": -5.13, "lower_mark_eV": -5.3, "upper_mark_eV": -5.0}, "P 3p": {"electrons_per_atom": 5.0, "centre_eV": -2.63, "lower_mark_eV": -3.6, "upper_mark_eV": -2.0}}, "states_at_the_fermi_level_per_eV_per_atom": 0.54, "mean_states_per_eV_per_atom_in_ranges_from_the_fermi_level": {"−1.5 to 0 eV": 0.27, "−0.3 to 0 eV": 0.43, "0 to 0.3 eV": 0.57, "0 to 1.5 eV": 0.68}, "shares_at_the_fermi_level_percent": {"Ca 3d": 51, "P 3p": 7, "Ag 4d": 1, "the rest": 41}, "states_at_the_fermi_level_per_eV_per_atom_of_its_element": {"Ca 3d": 0.46, "Ag 4d": 0.021, "P 3p": 0.19}}, "structure": {"cell": {"a": 7.532, "b": 4.385, "c": 16.579}, "sites": [["Ca", "4c", 0.0131, 0.25, 0.0988], ["Ca", "4c", 0.171, 0.25, 0.7136], ["Ca", "4c", 0.368, 0.25, 0.9439], ["Ag", "4c", 0.1304, 0.25, 0.3008], ["P", "4c", 0.2636, 0.25, 0.5409]], "relaxed_in": "r²SCAN+rVV10", "starting_structure": "a calculated one from the Open Quantum Materials Database"}, "ground_state": {"method": "r²SCAN+rVV10", "program": "our DFT code", "energy_above_hull_meV_per_atom": 71, "magnetic_order": "none"}, "notes_on_the_results": {"notes": ["Within 1.5 eV of the Fermi level the density of states, per eV and atom and averaged over about 0.1 eV, is highest (0.95) at +1.30 eV. Unaveraged, it is under 0.002, as in a gap or a very light band, from about −1.87 to −1.47 eV.", "The rest of the states lies in shells that aren't named, such as most elements' outer s, or in no orbital, as between the atoms. At the Fermi level it is so large that the named shells are a poor description. Most metals' empty p shells aren't projected on, so their neighbours' counts and shares take in part of that weight."]}, "run_times": {"this_property": ["Our DFT code, r²SCAN+rVV10 single point with density of states, 2 runs (20 atoms, 120 k-points, 540-point k-mesh for the density of states): 1.8 to 3.3 min each on 16 vCPUs (Intel Xeon).", "Of these, the runs added for the analysis of the shells (methods run: r²SCAN+rVV10) used 28 vCPU-minutes.", "Of these, the runs added for the analysis of the Fermi level (methods run: r²SCAN+rVV10) used 52 vCPU-minutes.", "A calculation may also rest on runs that weren't added for it."]}}